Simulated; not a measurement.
{"formula": "V2RuIr5", "space_group": "Amm2", "property": "magnetic ground state among collinear orders", "method": {"name": "r²SCAN", "program": "dft", "known_error": "On metals of V to Ni other than oxides and halides in our tests, it told rightly whether a magnet has a net moment or is an antiferromagnet in 82 of 96, made strong magnets' net moments 14% too large on average, and gave moments to 13 of 22 that have no magnetic order. Its competing phases and elements may have used any of our builds. Put on one zero, their energies agreed within 0.13 meV per atom in nine of ten, but about one magnetic run in fifty ended in another state."}, "notes": ["The values leave out spin–orbit coupling."], "structure": {"cell": {"a": 4.318, "b": 5.407, "c": 9.397}, "sites": [["V", "2a", 0, 0, 0], ["V", "2b", 0.5, 0, 0.3351], ["Ru", "2a", 0, 0, 0.4989], ["Ir", "2b", 0.5, 0, 0.8346], ["Ir", "4d", 0, 0.2491, 0.2512], ["Ir", "4e", 0.5, 0.2491, 0.0826]], "relaxed_in": "r²SCAN", "starting_structure": "a calculated one from the Open Quantum Materials Database"}, "values": {"magnetic_order": "none", "kind_of_order_is_decided_in_this_method": true, "net_moment_μB_per_formula_unit": 0.0}, "ground_state": {"method": "r²SCAN", "program": "dft", "energy_above_hull_meV_per_atom": 0}, "notes_on_the_results": {"notes": ["No lower state came from starting with parallel or opposed spins."]}}